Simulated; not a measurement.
{"material": "amorphous Nb₂O₅", "defect": "interstitial Ag", "method": "These results are calculated by density functional theory, in the hybrid HSE06 unless a key names another functional. The film is modelled by 6 periodic cells, with no surface, which were chosen from 8 for a low energy and a wide gap. First the learned potential PET-MAD-S 1.6 quenched them from the melt at about 60 K/ps, with springs to keep hot anions from pairing. r²SCAN then aged each by keeping whichever of over 100 local disturbances lowered it, and r²SCAN+rVV10 relaxed it to zero stress. Plain r²SCAN then relaxed its atoms once more. Each site is a random hollow of a cell. The film only relaxes about the defect, and isn't melted or annealed with it, so an impurity that was there during growth may be bonded otherwise. The search can move the defect by a bond or more, and to another place at each charge. Our plane-wave PAW DFT code relaxed each charge at fixed volume and spin, first in r²SCAN (500 eV) from distorted starts and from the neighbouring charges' structures, and then in HSE06 (450 eV) from the best of those, at Γ. Spin–orbit coupling and zero-point motion are left out. Charged cells have Kumagai and Oba's correction, and vertical levels that of Gake et al., both in our own code, with the film's dielectric constants from perturbation theory in r²SCAN, at Γ in one to three of its cells. A carrier that is trapped away from the defect gets a point charge of its own, even in a neutral cell. With a distant carrier the correction is rough, and can be off by more than the error stated below.", "known_error": "In our tests, mostly on vacancies, H and main-group guests in oxides and nitrides, a site's thermodynamic level in HSE06 moved by 0.05 eV in VASP at the same structures (root mean square), by 0.2 in a cell four times as large, and by 0.2 with 60% more starts, which moved a mean of six sites by 0.1. Most hardly moved, and a few by 1 eV or more. Those starts moved HSE06's vertical levels by 0.4 eV, and formation energies in both HSE06 and r²SCAN by 0.2, apart from two sites in Si₃N₄. Where we compared them, HSE06's gaps of such cells lay from about 1.5 eV under measured ones (SiO₂ and AlN) to about 1 over (Nb₂O₅), so whether a level near an edge is in a real film's gap isn't settled.", "check_against_measurements": "In HSE06, eleven vertical levels in amorphous oxides were 0.9 eV from measured absorption, photoemission and detrapping energies (root mean square), which misses our bar of 0.6, though an absorption also has the attraction that these leave out. The error in a change was 1.2 eV, against 2.1 for predicting none. HSE06's thermodynamic levels in two silicate glasses failed against redox potentials in melts: under 80% of pairs were in order, and changes were worse than predicting none. A melt compensates each charge and these cells don't, and the errors follow the defect's charge, by about 1 eV for each unit.", "warnings": ["Some of these results are doubtful; see the notes after them."], "definitions": "A level is the Fermi level at which two relaxed charges are equal in energy, whatever barrier lies between them. A vertical level keeps the atoms of its first charge, and has no attraction between electron and hole. Each method's edges are its own highest filled and lowest empty levels of the same cell with nothing added. They can be tail states, and they and the film's own traps can lie on the miscoordinated atoms that a fast quench leaves. U is the level at which a charge gains an electron less that at which it loses one. It is given only at sites where every carrier is on or beside the defect, and the spin on the Ag changes in both steps with no bond between anions made or broken, so its mean needn't be the difference of the mean levels. A carrier counts as spread if under about half of it lies in a sphere of 15 atoms' volume. So small a cell can't hold a shallow, hydrogen-like state. A state with no unpaired electron is spin-restricted. Each method has its own state of each charge, which is the lowest that it found, except that one with a spread carrier has to be 0.7 eV lower to count, and one with a carrier trapped elsewhere 0.5 eV. Charges that weren't tried can be lower, as the film itself can trap further carriers. A bond is any contact within 0.45 Å of the covalent radii's sum that no third atom bridges at over 80°. But two cations, or two anions, that have two N or O neighbours in common count as bonded only if they share a filled orbital near the gap. Formation energies have the Fermi level at the method's own valence edge, and exchange atoms with fcc Ag. They leave out what the glass itself gained, where undoing the defect shows a gain. If the Ag held all the change, its formal valence would be the charge. An atom's spin or share is that in its Voronoi cell. Where a state lists contacts between the film's cations, two that have an N or O neighbour in common appear only if they share a filled orbital near the gap. A real bond can be missing from that list.", "charges_tried": ["+3", "+2", "+1", "0", "−1"], "site": "5 of 6", "place_angstrom": [2.34, 1.58, 5.51], "the_host_cells_atoms_by_number_of_bonds_in_r2scan": {"Nb": {"4": 1, "5": 11, "6": 17, "7": 1}, "O": {"1": 2, "2": 53, "3": 20}}, "structure_before_relaxing_made_from_the_r2scan_host": {"lattice_angstrom": [[11.765, 0.346, 0.463], [0.338, 11.772, 0.193], [0.458, 0.195, 11.737]], "positions_angstrom": {"Nb1": [0.79, 10.2, 6.24], "Nb2": [12.47, 1.19, 11.89], "Nb3": [1.49, 6.69, 4.78], "Nb4": [5.29, 5.58, -1.07], "Nb5": [4.36, 4.09, 1.73], "Nb6": [7.55, 4.98, 6.65], "Nb7": [2.2, 2.2, 2.09], "Nb8": [11.24, 4.15, 4.34], "Nb9": [8.35, 6.76, 0.3], "Nb10": [4.8, 3.25, 8.21], "Nb11": [9.08, 1.04, 11.5], "Nb12": [4.01, 11.77, 6.88], "Nb13": [5.08, 6.5, 4.51], "Nb14": [8.34, 4.84, 3.07], "Nb15": [8.82, 11.55, 6.56], "Nb16": [6.08, 11.18, 3.95], "Nb17": [5.52, 1.91, 11.16], "Nb18": [8.27, 1.8, 3.25], "Nb19": [3.33, 7.57, 1.54], "Nb20": [2.2, 5.88, 8.24], "Nb21": [0.61, 7.03, 11.44], "Nb22": [7.99, 2.19, 8.16], "Nb23": [2.38, 4.13, 10.76], "Nb24": [0.87, 10.51, 2.73], "Nb25": [4.65, 8.54, 8.69], "Nb26": [7.08, 8.17, 2.81], "Nb27": [10.36, 7.91, 3.52], "Nb28": [7.58, 8.54, 6.24], "Nb29": [1.49, 10.06, 9.87], "Nb30": [3.66, 10.77, 0.98], "O31": [5.0, 7.68, 2.79], "O32": [10.03, 5.67, 3.71], "O33": [2.4, 11.08, 11.59], "O34": [6.15, 8.44, 7.46], "O35": [8.79, 1.87, 9.79], "O36": [7.27, 10.56, 5.39], "O37": [6.18, 8.22, 4.78], "O38": [1.01, 4.97, 4.19], "O39": [5.41, 7.64, 10.11], "O40": [1.24, 6.86, 9.46], "O41": [8.56, 4.01, 7.96], "O42": [12.62, 10.05, 8.58], "O43": [7.14, 1.39, 11.82], "O44": [10.91, 3.61, 5.91], "O45": [2.01, 7.26, 0.27], "O46": [4.13, 2.13, 1.07], "O47": [5.83, 4.9, 9.09], "O48": [11.71, 11.99, 1.97], "O49": [2.35, 9.48, 2.19], "O50": [8.15, 4.3, 5.12], "O51": [5.01, 11.99, 11.35], "O52": [-0.39, 7.15, 4.54], "O53": [7.17, 3.37, 2.74], "O54": [10.77, 10.81, 6.53], "O55": [2.12, 0.3, 1.94], "O56": [8.61, 5.14, 1.19], "O57": [8.76, 0.69, 4.69], "O58": [9.37, 1.28, 7.24], "O59": [3.56, 5.47, 10.35], "O60": [3.63, 4.52, 7.63], "O61": [12.64, 12.24, 10.32], "O62": [10.8, 1.99, 11.67], "O63": [3.57, 7.28, 7.94], "O64": [3.97, 2.9, 10.03], "O65": [6.37, 3.26, 7.07], "O66": [7.06, 0.58, 7.3], "O67": [2.55, 4.09, 1.18], "O68": [3.44, 6.8, 5.23], "O69": [3.22, 9.37, 9.68], "O70": [2.2, 11.53, 6.79], "O71": [5.84, 5.68, 6.0], "O72": [1.29, 6.07, 6.66], "O73": [4.59, 11.41, 5.15], "O74": [4.83, 11.02, 2.43], "O75": [0.92, 5.17, 11.52], "O76": [8.89, 7.62, 2.11], "O77": [12.29, 9.37, 11.46], "O78": [0.57, 2.5, 2.91], "O79": [7.6, 6.19, 10.76], "O80": [6.26, 2.19, 9.37], "O81": [4.62, 9.24, 12.29], "O82": [9.64, 3.17, 3.31], "O83": [1.54, 4.19, 9.13], "O84": [4.03, 1.69, 7.37], "O85": [4.74, 5.02, 3.33], "O86": [11.38, 7.35, 1.97], "O87": [6.39, 1.06, 3.55], "O88": [2.25, 7.05, 3.0], "O89": [1.86, 2.34, 11.74], "O90": [3.43, 2.86, 3.23], "O91": [4.37, 5.96, 0.87], "O92": [8.67, 0.84, 1.8], "O93": [1.03, 11.16, 4.41], "O94": [6.87, 7.86, 0.9], "O95": [7.15, 10.0, 2.79], "O96": [8.67, 8.35, 4.41], "O97": [5.46, 3.9, 0.05], "O98": [7.09, 6.17, 3.48], "O99": [10.44, 7.38, 11.3], "O100": [9.7, 11.16, 11.33], "O101": [4.34, -1.3, 7.75], "O102": [11.19, 9.64, 3.36], "O103": [1.41, 8.65, 5.49], "O104": [8.65, 9.69, 7.24], "O105": [8.22, 6.78, 6.69], "Ag106": [2.34, 1.58, 5.51]}}, "gap_in_hse06_ev": 4.34, "gap_in_r2scan_ev": 3.25, "levels": [{"charges": "+3/+2", "above_valence_edge_in_hse06_ev": 1.94, "below_conduction_edge_in_hse06_ev": 2.4, "above_valence_edge_in_r2scan_ev": 0.66}, {"charges": "+2/+1", "above_valence_edge_in_hse06_ev": 1.45, "below_conduction_edge_in_hse06_ev": 2.89, "above_valence_edge_in_r2scan_ev": 1.08}, {"charges": "+1/0", "above_valence_edge_in_hse06_ev": 3.9, "below_conduction_edge_in_hse06_ev": 0.44, "above_valence_edge_in_r2scan_ev": 3.15, "notes_on_hse06": ["Here a carrier lies mainly on the film's atoms beyond the defect's first neighbours at charge 0, in a trap that the film has anyway or that the defect made."]}, {"charges": "0/−1", "above_valence_edge_in_hse06_ev": 4.03, "below_conduction_edge_in_hse06_ev": 0.3, "above_valence_edge_in_r2scan_ev": 3.12, "notes_on_hse06": ["Here a carrier lies mainly on the film's atoms beyond the defect's first neighbours at charge 0 and −1, in a trap that the film has anyway or that the defect made."]}, {"charges": "+3/+1", "above_valence_edge_in_hse06_ev": 1.69, "below_conduction_edge_in_hse06_ev": 2.64, "above_valence_edge_in_r2scan_ev": 0.87}], "vertical_levels": [{"from_charge": "+2", "to_charge": "+3", "above_valence_edge_in_hse06_ev": -0.04, "below_conduction_edge_in_hse06_ev": 4.37, "notes_on_hse06": ["Here it lies within the valence band."]}, {"from_charge": "+2", "to_charge": "+1", "above_valence_edge_in_hse06_ev": 2.87, "below_conduction_edge_in_hse06_ev": 1.47}, {"from_charge": "+1", "to_charge": "+2", "above_valence_edge_in_hse06_ev": 0.0, "below_conduction_edge_in_hse06_ev": 4.34, "notes_on_hse06": ["Here it lies within the valence band."]}], "gained_by_the_glass_itself_in_hse06_ev": 0.03, "gained_by_the_glass_itself_in_r2scan_ev": 0.04, "states_in_hse06": [{"charge": "+3", "unpaired_electrons": 0, "carriers": "on or beside the defect", "lowest_of_the_charges_tried_at_fermi_levels": "below 1.69 eV", "formation_energy_in_r2scan_ev": -3.92, "correction_included_in_hse06_ev": 0.93, "bonds_of_the_added_Ag": "O at 2.28, O at 2.40, O at 2.42 Å", "new_bonds_between_anions": ["O58–O70 at 1.44 Å"], "other_minima": [{"uncorrected_energy_over_this_in_hse06_ev": 0.93, "unpaired_electrons": 0}, {"uncorrected_energy_over_this_in_hse06_ev": 1.23, "unpaired_electrons": 2}], "unpaired_electrons_tried_in_either_method": [0, 2], "starts": {"HSE06": 3, "r²SCAN": 26}, "largest_force_ev_per_angstrom": 0.035, "relaxed_positions_of_atoms_that_moved_over_0.15_angstrom": {"Nb1": [1.14, 10.24, 5.97], "Nb2": [12.77, 1.17, 12.03], "Nb4": [5.4, 5.59, -1.18], "Nb5": [4.32, 4.35, 1.54], "Nb6": [7.43, 4.83, 6.68], "Nb7": [2.29, 2.15, 2.31], "Nb10": [4.73, 3.03, 8.27], "Nb11": [9.28, 1.09, 11.47], "Nb12": [3.31, 12.63, 5.92], "Nb13": [5.0, 6.29, 4.49], "Nb15": [9.17, 11.18, 6.27], "Nb17": [5.61, 2.03, 11.34], "Nb18": [8.39, 1.71, 3.18], "Nb19": [3.23, 7.71, 1.57], "Nb20": [2.2, 5.67, 8.25], "Nb21": [0.65, 7.42, 11.18], "Nb22": [7.94, 2.23, 8.34], "Nb23": [1.95, 4.35, 11.04], "Nb24": [0.35, 9.85, 2.46], "Nb26": [6.95, 8.01, 2.85], "Nb27": [10.2, 7.95, 3.55], "Nb28": [7.49, 8.42, 6.21], "Nb29": [1.8, 10.45, 9.62], "Nb30": [3.69, 10.76, 1.15], "O31": [4.9, 7.49, 2.79], "O33": [2.7, 11.15, 11.42], "O34": [5.97, 8.83, 7.39], "O35": [9.1, 1.98, 9.72], "O36": [7.38, 10.47, 5.35], "O37": [6.05, 7.94, 4.84], "O41": [8.65, 3.9, 7.88], "O42": [12.86, 10.55, 8.41], "O43": [7.34, 1.62, 11.75], "O46": [4.2, 2.34, 1.38], "O48": [11.77, 11.51, 1.75], "O49": [2.24, 9.44, 1.97], "O51": [5.22, 12.11, 11.8], "O53": [7.3, 3.28, 2.74], "O54": [10.95, 11.02, 6.53], "O55": [1.98, 0.49, 1.58], "O58": [13.19, 1.72, 7.28], "O59": [3.39, 5.27, 10.45], "O60": [3.49, 4.37, 7.77], "O61": [12.96, 12.54, 10.33], "O62": [11.05, 1.86, 11.77], "O63": [3.46, 7.18, 8.03], "O64": [4.17, 2.64, 10.02], "O65": [6.4, 3.12, 7.16], "O66": [8.24, 0.64, 7.35], "O67": [2.47, 4.11, 1.49], "O68": [3.4, 6.59, 5.25], "O69": [3.61, 9.89, 9.16], "O70": [1.28, 12.58, 5.78], "O71": [5.72, 5.36, 5.91], "O72": [1.28, 5.89, 6.73], "O73": [5.07, 11.95, 5.42], "O74": [4.57, 11.04, 2.78], "O75": [0.75, 5.51, 11.8], "O77": [12.59, 9.63, 11.12], "O78": [0.58, 2.6, 2.79], "O80": [6.38, 2.07, 9.4], "O81": [4.76, 9.28, 12.42], "O83": [1.23, 4.25, 9.29], "O84": [3.93, 1.74, 7.23], "O85": [4.6, 4.75, 3.3], "O86": [11.51, 8.38, 2.13], "O87": [6.57, 0.91, 3.31], "O89": [1.84, 2.52, 11.73], "O90": [2.94, 1.85, 4.01], "O91": [4.36, 6.04, 0.7], "O92": [8.85, 0.8, 1.75], "O93": [0.95, 10.6, 4.03], "O94": [6.84, 7.66, 0.93], "O95": [6.85, 9.79, 2.85], "O96": [8.45, 8.07, 4.47], "O98": [6.97, 5.97, 3.39], "O99": [10.48, 7.61, 11.46], "O101": [2.64, -0.97, 5.94], "O102": [10.41, 9.8, 3.84], "O103": [1.4, 8.49, 5.69], "O104": [8.87, 9.38, 6.99], "O105": [7.8, 6.71, 6.93], "Ag106": [-0.04, 3.13, 7.6]}}, {"charge": "+2", "unpaired_electrons": 1, "carriers": "on or beside the defect", "formation_energy_in_r2scan_ev": -3.27, "correction_included_in_hse06_ev": 0.45, "bonds_of_the_added_Ag": "O at 1.98, O at 2.04, O at 2.29, O at 2.38 Å", "atoms_with_most_spin": [{"atom": "Ag106", "spin": 0.54}, {"atom": "O70", "spin": 0.22, "from_the_added_atom_angstrom": 2.0, "bonds": "Nb at 1.84, Ag at 1.98 Å"}], "unpaired_electrons_tried_in_either_method": [1], "starts": {"HSE06": 1, "r²SCAN": 23}, "largest_force_ev_per_angstrom": 0.027, "relaxed_positions_of_atoms_that_moved_over_0.15_angstrom": {"Nb1": [0.67, 10.11, 6.18], "Nb2": [12.64, 1.14, 11.92], "Nb4": [5.23, 5.65, -1.2], "Nb5": [4.47, 4.31, 1.6], "Nb6": [7.61, 4.74, 6.56], "Nb8": [11.32, 4.06, 4.1], "Nb11": [9.24, 1.19, 11.6], "Nb12": [5.6, 11.78, 6.97], "Nb13": [5.08, 6.35, 4.55], "Nb14": [8.4, 5.02, 2.89], "Nb16": [5.84, 11.38, 3.83], "Nb17": [5.66, 2.07, 11.25], "Nb18": [8.16, 2.0, 3.23], "Nb22": [8.07, 2.2, 8.32], "Nb24": [0.73, 10.36, 2.65], "Nb27": [10.31, 7.77, 3.57], "Nb28": [7.59, 8.2, 6.29], "Nb29": [1.39, 10.07, 9.63], "Nb30": [3.61, 10.79, 0.83], "O33": [2.56, 10.99, 11.37], "O34": [6.22, 8.18, 7.55], "O35": [8.91, 2.1, 9.92], "O36": [6.92, 11.08, 5.58], "O37": [6.17, 8.05, 4.94], "O39": [5.23, 7.71, 10.11], "O41": [8.79, 3.84, 7.8], "O42": [12.26, 9.97, 8.49], "O43": [7.25, 1.58, 11.89], "O44": [11.24, 3.12, 5.51], "O46": [4.27, 2.33, 1.31], "O48": [11.68, 11.67, 1.75], "O50": [8.16, 4.2, 4.99], "O51": [5.11, 12.17, 11.53], "O53": [7.16, 3.54, 2.63], "O54": [10.63, 10.84, 6.21], "O55": [1.89, 0.39, 1.52], "O56": [8.51, 5.09, 0.98], "O57": [8.56, 0.98, 4.79], "O58": [9.3, 1.01, 7.46], "O62": [11.01, 2.0, 11.76], "O65": [6.5, 3.2, 7.16], "O66": [7.0, 0.53, 7.47], "O67": [2.64, 4.13, 1.3], "O68": [3.43, 6.62, 5.22], "O69": [3.09, 9.47, 9.23], "O70": [1.88, 11.4, 6.72], "O71": [5.89, 5.52, 5.98], "O73": [4.58, 11.69, 5.31], "O74": [4.52, 11.21, 2.52], "O76": [8.77, 7.19, 2.25], "O77": [12.39, 9.36, 11.35], "O78": [0.52, 2.73, 2.33], "O79": [7.5, 6.41, 10.72], "O80": [6.37, 2.22, 9.47], "O82": [9.6, 3.32, 3.13], "O84": [4.39, 1.56, 7.41], "O85": [4.63, 4.85, 3.35], "O87": [6.3, 1.16, 3.31], "O89": [1.96, 2.37, 11.52], "O90": [2.82, 2.16, 3.68], "O92": [8.7, 0.97, 1.89], "O93": [0.99, 11.17, 4.26], "O94": [7.01, 8.07, 0.97], "O95": [6.88, 9.95, 3.07], "O97": [5.51, 3.99, -0.08], "O100": [9.74, 11.34, 11.37], "O101": [4.75, -1.36, 7.8], "O104": [8.52, 9.64, 6.94], "O105": [8.33, 6.55, 6.74], "Ag106": [2.16, 0.88, 5.14]}}, {"charge": "+1", "unpaired_electrons": 0, "carriers": "on or beside the defect", "lowest_of_the_charges_tried_at_fermi_levels": "above 1.69 eV and below 3.90 eV", "formation_energy_in_r2scan_ev": -2.19, "correction_included_in_hse06_ev": 0.25, "bonds_of_the_added_Ag": "O at 2.28, O at 2.33 Å", "other_minima": [{"uncorrected_energy_over_this_in_hse06_ev": 0.22, "unpaired_electrons": 0}], "unpaired_electrons_tried_in_either_method": [0, 2], "starts": {"HSE06": 3, "r²SCAN": 20}, "largest_force_ev_per_angstrom": 0.019, "relaxed_positions_of_atoms_that_moved_over_0.15_angstrom": {"Nb4": [5.24, 5.65, -1.22], "Nb5": [4.38, 4.3, 1.59], "Nb7": [2.36, 2.12, 2.28], "Nb8": [11.37, 4.06, 4.3], "Nb9": [8.33, 6.58, 0.3], "Nb12": [3.87, 11.86, 6.75], "Nb17": [5.57, 2.07, 11.24], "Nb24": [0.75, 10.42, 2.64], "Nb26": [7.03, 8.01, 2.84], "O34": [6.09, 8.68, 7.41], "O37": [6.16, 8.06, 4.82], "O39": [5.44, 7.66, 9.96], "O42": [12.8, 10.19, 8.51], "O44": [11.25, 3.32, 5.84], "O46": [4.25, 2.31, 1.35], "O48": [11.69, 11.87, 1.87], "O50": [8.26, 4.47, 5.2], "O51": [4.98, 12.19, 11.54], "O53": [7.24, 3.42, 2.92], "O55": [2.03, 0.31, 1.75], "O56": [8.55, 4.92, 1.15], "O58": [9.4, 1.23, 7.38], "O67": [2.57, 4.09, 1.4], "O70": [2.04, 11.78, 6.57], "O71": [5.8, 5.51, 5.97], "O76": [8.81, 7.13, 2.27], "O78": [0.56, 2.64, 2.63], "O85": [4.61, 4.87, 3.32], "O89": [1.9, 2.36, 11.57], "O90": [2.99, 2.12, 3.86], "O91": [4.39, 6.06, 0.75], "O92": [8.71, 0.98, 1.84], "O93": [0.95, 11.11, 4.29], "O95": [7.05, 9.84, 2.82], "O97": [5.43, 3.94, -0.09], "O98": [6.97, 6.02, 3.51], "O101": [3.95, -1.28, 7.63], "O105": [8.03, 6.8, 6.83], "Ag106": [-0.18, 1.63, 7.19]}}, {"charge": "0", "unpaired_electrons": 1, "carriers": "some trapped elsewhere in the film", "lowest_of_the_charges_tried_at_fermi_levels": "above 3.90 eV and below 4.03 eV", "formation_energy_in_r2scan_ev": 0.96, "bonds_of_the_added_Ag": "O at 2.26, O at 2.33, O at 2.53 Å", "atoms_with_most_spin": [{"atom": "Nb5", "spin": 0.68, "from_the_added_atom_angstrom": 7.6, "bonds": "O at 1.86, O at 1.94, O at 2.03, O at 2.06, O at 2.07 Å"}], "other_minima": [{"uncorrected_energy_over_this_in_hse06_ev": 0.08, "unpaired_electrons": 1}, {"uncorrected_energy_over_this_in_hse06_ev": 0.23, "unpaired_electrons": 1}], "unpaired_electrons_tried_in_either_method": [1], "starts": {"HSE06": 3, "r²SCAN": 19}, "largest_force_ev_per_angstrom": 0.035, "relaxed_positions_of_atoms_that_moved_over_0.15_angstrom": {"Nb5": [4.45, 4.24, 1.64], "Nb7": [2.37, 2.21, 2.21], "Nb8": [11.38, 4.11, 4.22], "Nb12": [3.88, 11.86, 6.77], "O34": [6.1, 8.65, 7.41], "O42": [12.85, 10.17, 8.48], "O44": [11.25, 3.35, 5.76], "O46": [4.25, 2.21, 1.29], "O50": [8.24, 4.44, 5.22], "O51": [4.96, 12.14, 11.49], "O53": [7.22, 3.35, 2.89], "O70": [2.04, 11.8, 6.6], "O77": [12.26, 9.38, 11.3], "O78": [0.54, 2.7, 2.53], "O89": [1.83, 2.35, 11.48], "O90": [2.97, 2.3, 3.8], "O91": [4.37, 6.09, 0.74], "O97": [5.43, 3.92, -0.1], "O101": [3.98, -1.28, 7.63], "O105": [8.07, 6.79, 6.85], "Ag106": [-0.17, 1.61, 7.05]}}, {"charge": "−1", "unpaired_electrons": 0, "carriers": "some trapped elsewhere in the film", "lowest_of_the_charges_tried_at_fermi_levels": "above 4.03 eV", "formation_energy_in_r2scan_ev": 4.08, "correction_included_in_hse06_ev": -0.14, "bonds_of_the_added_Ag": "O at 2.21, O at 2.34, O at 2.36 Å", "shortest_new_or_shortened_unbridged_contacts_between_the_films_cations": ["Nb14–Nb18 at 2.58 Å"], "trapped_pairs": [{"what": "a pair of electrons", "mainly_on": [{"atom": "Nb14", "share": 0.31, "from_the_added_atom_angstrom": 6.4, "bonds": "O at 1.93, O at 1.99, O at 2.01, O at 2.05, O at 2.13, O at 2.15, Nb at 2.58 Å"}, {"atom": "Nb18", "share": 0.29, "from_the_added_atom_angstrom": 6.0, "bonds": "O at 1.80, O at 2.04, O at 2.04, O at 2.09, O at 2.09, O at 2.36, Nb at 2.58 Å"}]}], "other_minima": [{"uncorrected_energy_over_this_in_hse06_ev": 0.06, "unpaired_electrons": 2}, {"uncorrected_energy_over_this_in_hse06_ev": 0.12, "unpaired_electrons": 0}], "unpaired_electrons_tried_in_either_method": [0, 2], "starts": {"HSE06": 4, "r²SCAN": 23}, "largest_force_ev_per_angstrom": 0.037, "relaxed_positions_of_atoms_that_moved_over_0.15_angstrom": {"Nb2": [12.66, 1.14, 11.91], "Nb5": [4.76, 4.21, 1.67], "Nb6": [7.54, 4.71, 6.46], "Nb7": [2.37, 2.2, 2.06], "Nb8": [11.3, 4.16, 4.03], "Nb11": [9.26, 1.26, 11.62], "Nb12": [5.58, 11.73, 6.96], "Nb14": [8.28, 4.73, 2.91], "Nb15": [8.87, 11.61, 6.38], "Nb16": [5.79, 11.33, 3.89], "Nb17": [5.62, 2.01, 11.24], "Nb18": [7.92, 2.2, 3.26], "Nb22": [8.05, 2.22, 8.3], "Nb24": [0.72, 10.37, 2.58], "Nb27": [10.29, 7.75, 3.57], "Nb28": [7.62, 8.19, 6.26], "Nb29": [1.38, 10.05, 9.6], "Nb30": [3.59, 10.75, 0.85], "O33": [2.53, 10.98, 11.38], "O34": [6.23, 8.15, 7.54], "O35": [8.91, 2.15, 9.91], "O36": [6.94, 11.01, 5.62], "O37": [6.19, 8.12, 4.91], "O38": [0.9, 5.13, 4.08], "O39": [5.27, 7.7, 10.12], "O41": [8.72, 3.9, 7.74], "O42": [12.26, 9.96, 8.5], "O44": [11.31, 3.29, 5.51], "O46": [4.38, 2.22, 1.32], "O48": [11.63, 11.76, 1.74], "O50": [7.93, 3.93, 4.87], "O51": [5.07, 12.11, 11.47], "O53": [6.66, 3.6, 2.37], "O54": [10.63, 10.93, 6.27], "O55": [1.88, 0.38, 1.52], "O56": [8.58, 5.19, 1.05], "O57": [8.54, 0.98, 4.78], "O58": [9.28, 1.1, 7.45], "O60": [3.6, 4.35, 7.61], "O62": [11.04, 2.06, 11.69], "O63": [3.63, 7.14, 7.93], "O67": [2.84, 4.02, 1.24], "O69": [3.1, 9.46, 9.2], "O70": [1.82, 11.47, 6.68], "O73": [4.57, 11.48, 5.36], "O74": [4.52, 11.18, 2.5], "O77": [12.42, 9.34, 11.36], "O78": [0.62, 2.87, 2.33], "O79": [7.56, 6.4, 10.71], "O82": [9.68, 3.31, 3.17], "O84": [4.39, 1.54, 7.4], "O85": [4.59, 4.94, 3.37], "O87": [6.17, 1.17, 3.49], "O89": [1.98, 2.35, 11.5], "O90": [2.87, 2.18, 3.71], "O91": [4.56, 5.98, 0.85], "O92": [8.54, 1.3, 1.83], "O93": [0.9, 11.09, 4.2], "O95": [6.89, 9.98, 3.06], "O97": [5.56, 3.92, -0.16], "O100": [9.79, 11.39, 11.46], "O101": [4.82, -1.37, 7.88], "O102": [11.12, 9.52, 3.29], "O104": [8.57, 9.59, 6.92], "O105": [8.33, 6.48, 6.63], "Ag106": [1.47, 1.71, 5.55]}}], "notes_on_the_results": {"warnings": ["A later check found that this learned potential's quench tends to leave Nb₂O₅ too open. We haven't tested how that affects the defects."]}}